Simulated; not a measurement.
{"formula": "CoPt2O6", "space_group": "P-31m", "property": "orbital make-up of the electronic states", "method": {"name": "r²SCAN+U (U = 2.3 eV on Co), with Löwdin's projections of the states", "program": "our DFT code", "known_error": "In our tests on eleven compounds of Cr to Ni, VASP's U, which acts on other orbitals than our DFT code's, gave the d states 1 to 9 points more of the valence edge, in one made the lowest empty state another band's, and moved the d states' centre up by up to 0.4 eV and the anion's p down by up to 0.6 in the five where those were compared, while another choice of orbitals often changes a share by 10 to 60% of itself."}, "notes": ["Our DFT code projects the states on free atoms' orbitals, made orthogonal by Löwdin's method, and our own script averages over energy, so counts and shares are approximate.", "A shell's centre is the mean energy of the middle 80% of its filled states, over all its element's atoms, and its marks are the means around their 10% and 90% points. Its count includes its share of the bonds, so a formally empty shell has one too.", "What a shell has below the lowest energy that is counted, as in the 2s bands of N, O and F, is left out, so its count can be short.", "Energies are from the Fermi level, and states are counted down to −12 eV. A shell may have gaps between its marks, so its centre is a mean and needn't be a level. Weight in a distant band can pull a mark far out, and the centre too.", "The U lowers the filled states of the shell that it acts on and raises the empty ones, so these figures depend on its size.", "Densities of states are of both spins, and are converged to about 5%, except beside narrow peaks and in dips. Those at the Fermi level are averaged over about 0.1 eV, so beside a steep edge they take in its tail.", "The rest of the states lies in shells that aren't named, such as most elements' outer s, or in no orbital, as between the atoms. Most metals' empty p shells aren't projected on, so their neighbours' counts and shares take in part of that weight.", "These states are calculated without spin–orbit coupling, which would split Pt 5d.", "The remaining notes are on the crystal's structure and ground state.", "r²SCAN+U can choose the wrong magnetic order, or give one to a crystal that really has none."], "caution": "The crystal's structure or ground state is in some doubt; see the notes after the results.", "structure": {"cell": {"a": 5.16, "c": 4.184}, "sites": [["Co", "1a", 0, 0, 0], ["Pt", "2d", "1/3", "2/3", 0.5], ["O", "6k", 0.3447, 0, 0.2519]], "relaxed_in": "r²SCAN+U (U = 2.3 eV on Co)", "starting_structure": "a calculated one from the Alexandria database"}, "values": {"filled_shells": {"Co 3d": {"electrons_per_atom": 7.1, "centre_eV": -3.25, "lower_mark_eV": -6.1, "upper_mark_eV": -0.8}, "Pt 5d": {"electrons_per_atom": 7.4, "centre_eV": -4.36, "lower_mark_eV": -7.4, "upper_mark_eV": -0.8}, "O 2p": {"electrons_per_atom": 4.8, "centre_eV": -3.93, "lower_mark_eV": -7.2, "upper_mark_eV": -0.8}}, "states_at_the_fermi_level_per_eV_per_atom": 0.19, "mean_states_per_eV_per_atom_in_ranges_from_the_fermi_level": {"−1.5 to 0 eV": 0.78, "−0.3 to 0 eV": 0.53, "0 to 0.3 eV": 0.29, "0 to 1.5 eV": 0.15}, "shares_at_the_fermi_level_percent": {"O 2p": 59, "Pt 5d": 25, "Co 3d": 12, "the rest": 3}, "states_at_the_fermi_level_per_eV_per_atom_of_its_element": {"Co 3d": 0.2, "Pt 5d": 0.21, "O 2p": 0.17}}, "ground_state": {"method": "r²SCAN+U", "program": "our DFT code", "energy_above_hull_meV_per_atom": 99, "magnetic_order": "ferromagnetic"}, "notes_on_the_results": {"notes": ["Within 1.5 eV of the Fermi level the density of states, per eV and atom and averaged over about 0.1 eV, is highest (0.98) at −0.40 eV. It stays above half of that from −2.18 to −0.12 eV, which reaches beyond those 1.5 eV. Within 1.5 eV of the Fermi level it is lowest (0.000) at +1.30 eV.", "The remaining notes are on the crystal's structure and ground state.", "The electrons with a U may settle in several states, and this is the lowest that a search found in this cell.", "The crystal comes out as a metal with its U, which suits insulators: a U favours moments, and an order of charges or orbitals that would open a gap can be missed.", "Spin–orbit coupling takes the ground state's density of states at the Fermi level from 0.19 to 0.28 per eV per atom."]}, "run_times": {"this_property": ["Our DFT code, r²SCAN+U single point with density of states (9 atoms, 576 k-points, 3,600-point k-mesh for the density of states, spin-polarised): 37 s on 16 vCPUs (AMD EPYC)."]}}